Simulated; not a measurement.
{"formula": "Hf2CoRhAs2", "space_group": "Pm", "property": "effective masses", "method": {"name": "r²SCAN without spin–orbit coupling or phonons, as the bare bands' conductivity masses, averaged over each edge's carriers at 300 K", "program": "The DFT code and BoltzTraP2 26.3.1", "known_error": "We have no test on the edges of a gap that may lie between d levels, whose masses depend strongly on the functional."}, "notes": ["A carrier's mass is the harmonic mean over directions.", "The distance to the next band is the least at one k-point, among the states within 0.1 eV of the edge.", "Coordinates of k are in the reciprocal axes of the conventional cell.", "The remaining notes are on the crystal's structure and ground state.", "r²SCAN puts the magnetic metals Cr, Fe and Co too low in energy beside many of their compounds, so one that has been made can seem unstable, most of all where that element is among its competing phases."], "values": {"electron_mass_mₑ": 2.2, "electron_masses_by_direction_mₑ": {"along a": 1.3, "along b": 2.1, "normal to the ab plane": 9.4}, "electron_density_of_states_mass_mₑ": 2.8, "effective_density_of_conduction_states_at_300_K_per_cm3": 1.2e+20, "conduction_bottom_at": "zone-boundary point k = (0.5, 0.5, −0.5)", "distance_to_the_next_conduction_band_eV": 0.05, "hole_mass_mₑ": 0.66, "hole_masses_by_direction_mₑ": {"along b": 0.4, "at 3° from the normal to the bc plane": 0.6, "at 3° from c": 3.1}, "hole_density_of_states_mass_mₑ": 1.0, "effective_density_of_valence_states_at_300_K_per_cm3": 2.5e+19, "valence_top_at": "Γ", "distance_to_the_next_valence_band_eV": 0.01}, "structure": {"cell": {"a": 7.255, "b": 4.17, "c": 13.868, "beta": 99.71}, "sites": [["Hf", "1a", 0, 0, 0], ["Hf", "1a", 0.2408, 0, 0.7483], ["Hf", "1a", 0.4885, 0, 0.4874], ["Hf", "1a", 0.7522, 0, 0.2482], ["Hf", "1b", 0.2362, 0.5, 0.246], ["Hf", "1b", 0.4806, 0.5, 0.9935], ["Hf", "1b", 0.7388, 0.5, 0.7443], ["Hf", "1b", 0.9896, 0.5, 0.4877], ["Co", "1a", 0.0569, 0, 0.1851], ["Co", "1a", 0.3006, 0, 0.9333], ["Co", "1a", 0.8046, 0, 0.4294], ["Co", "1b", 0.3015, 0.5, 0.428], ["Rh", "1a", 0.5504, 0, 0.6793], ["Rh", "1b", 0.0521, 0.5, 0.6806], ["Rh", "1b", 0.5553, 0.5, 0.1835], ["Rh", "1b", 0.8038, 0.5, 0.9344], ["As", "1a", 0.1182, 0, 0.3686], ["As", "1a", 0.3583, 0, 0.1186], ["As", "1a", 0.6056, 0, 0.8722], ["As", "1a", 0.8625, 0, 0.6102], ["As", "1b", 0.1228, 0.5, 0.8729], ["As", "1b", 0.3608, 0.5, 0.6095], ["As", "1b", 0.6179, 0.5, 0.3729], ["As", "1b", 0.8776, 0.5, 0.1249]], "relaxed_in": "r²SCAN", "starting_structure": "a calculated one from the Open Quantum Materials Database"}, "ground_state": {"method": "r²SCAN", "program": "dft", "energy_above_hull_meV_per_atom": 16, "magnetic_order": "none"}, "notes_on_the_results": {"notes": ["The remaining notes are on the crystal's structure and ground state.", "At its size, the gap in r²SCAN is typically 20 to 40% too narrow, by our tests, and can be under half the real one."]}, "run_times": {"this_property": ["r²SCAN single point with band energies, 6 runs (24 atoms, 24 k-points): from 50 s (bands at 44 k-points) to 6.3 min (bands at 320 k-points) on 16 vCPUs, summing to 22 min.", "BoltzTraP2, band interpolation and Boltzmann transport (24 atoms, 12 bands, 809 irreducible k-points): 32 s on 4 vCPUs (AMD EPYC).", "Together these used 6.0 vCPU-hours."]}}